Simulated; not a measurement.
{"formula": "LiAlSiO4", "space_group": "R3", "property": "electronic permittivity and Born charges", "method": {"name": "HSE06 perturbation theory, with the ions held, on the structure from r²SCAN", "program": "dft", "known_error": "In our tests of HSE06 on 19 crystals without moments, the electronic permittivity was typically 2% from the measured one, and at worst 35% too low."}, "notes": ["The indices and the reflectance, at normal incidence, hold well below the gap and above the vibrations, and the polarisability is by Clausius and Mossotti's relation. A single permittivity is a mean over directions, and the single index and the reflectance follow from the mean electronic permittivity. The principal indices are listed lowest first, and the birefringence is their spread.", "Tensors have x along a and y in the plane of a and b, and a Born tensor is that of the atom at its site's listed position, with a row for each direction of the field. An element's sites are numbered in the structure's order.", "The structure's stability wasn't tested in HSE06.", "The remaining notes are on the crystal's structure and ground state.", "The gap in r²SCAN is typically 20 to 30% too narrow, by our tests."], "structure": {"cell": {"a": 13.473, "c": 8.986}, "sites": [["Li", "9b", 0.0168, 0.2061, 0], ["Li", "9b", 0.1438, 0.6869, 0.164], ["Al", "9b", 0.0177, 0.2147, 0.3317], ["Al", "9b", 0.1362, 0.6783, 0.4983], ["Si", "9b", 0.0111, 0.2091, 0.6662], ["Si", "9b", 0.1365, 0.6829, 0.8327], ["O", "9b", 0.0107, 0.3417, 0.3321], ["O", "9b", 0.0116, 0.6745, 0.8329], ["O", "9b", 0.0673, 0.2009, 0.5085], ["O", "9b", 0.0865, 0.2098, 0.807], ["O", "9b", 0.1036, 0.216, 0.1848], ["O", "9b", 0.1996, 0.7335, 0.6727], ["O", "9b", 0.2138, 0.7623, 0.9708], ["O", "9b", 0.2156, 0.1173, 0.683]], "relaxed_in": "r²SCAN", "starting_structure": "a measured one from the Crystallography Open Database"}, "values": {"electronic_permittivity": 2.44, "refractive_index": 1.56, "principal_refractive_indices": [1.557, 1.557, 1.57], "birefringence": 0.013, "reflectance_below_the_gap": 0.048, "electronic_polarisability_Å3_per_formula_unit": 6.07, "electronic_permittivity_tensor": [[2.42, 0, 0], [0, 2.42, 0], [0, 0, 2.47]], "born_charges_e": [{"site": "Li1", "mean": 1.05, "tensor": [[1.06, 0.03, 0.04], [0.04, 1.01, -0.02], [-0.02, -0.04, 1.08]]}, {"site": "Li2", "mean": 1.06, "tensor": [[1.01, -0.02, 0.02], [-0.04, 1.06, 0.02], [0.02, -0.02, 1.09]]}, {"site": "Al1", "mean": 2.71, "tensor": [[2.58, 0.22, -0.24], [0.09, 2.77, 0.1], [0.13, 0.17, 2.78]]}, {"site": "Al2", "mean": 2.69, "tensor": [[2.5, 0.02, -0.19], [0.18, 2.82, -0.14], [-0.07, 0.2, 2.75]]}, {"site": "Si1", "mean": 3.07, "tensor": [[3.19, 0.01, 0.16], [0.19, 2.89, -0.09], [-0.14, -0.13, 3.12]]}, {"site": "Si2", "mean": 3.09, "tensor": [[2.96, -0.05, 0.17], [-0.19, 3.19, 0.16], [0.05, -0.17, 3.13]]}, {"site": "O1", "mean": -1.69, "tensor": [[-1.54, -0.06, 0], [-0.09, -2.24, 0.01], [-0.04, 0.03, -1.28]]}, {"site": "O2", "mean": -1.69, "tensor": [[-2.22, 0.2, 0], [0.19, -1.58, -0.02], [0.06, 0.02, -1.28]]}, {"site": "O3", "mean": -1.7, "tensor": [[-1.6, -0.01, 0.18], [-0.01, -1.17, 0.06], [0.16, 0.01, -2.35]]}, {"site": "O4", "mean": -1.71, "tensor": [[-2.2, 0, -0.51], [-0.06, -1.18, -0.04], [-0.47, 0.03, -1.76]]}, {"site": "O5", "mean": -1.72, "tensor": [[-2.4, 0.1, 0.38], [0.14, -1.18, -0.02], [0.36, -0.05, -1.59]]}, {"site": "O6", "mean": -1.7, "tensor": [[-1.26, -0.17, 0.1], [-0.17, -1.49, 0.05], [0.11, 0.09, -2.34]]}, {"site": "O7", "mean": -1.73, "tensor": [[-1.49, -0.51, -0.26], [-0.46, -1.92, -0.45], [-0.29, -0.4, -1.79]]}, {"site": "O8", "mean": -1.72, "tensor": [[-1.48, 0.52, 0.23], [0.47, -2.12, -0.3], [0.16, -0.31, -1.57]]}]}, "measured": ["The measured refractive index is 1.586, for visible light polarised along c (quoted by Fleischer et al., U.S. Geological Survey Bulletin 1627, 1984).", "The measured refractive index is 1.572, for visible light polarised in the basal plane (quoted by Fleischer et al., U.S. Geological Survey Bulletin 1627, 1984).", "An index that is measured with visible or near-infrared light lies above its long-wavelength limit, and the more so the nearer the light is to the gap.", "Measured on LiAlSiO4 (eucryptite): size of the birefringence 0.014 (at 589 nm)."], "ground_state": {"method": "r²SCAN", "program": "dft", "energy_above_hull_meV_per_atom": 0, "magnetic_order": "none"}, "run_times": {"this_property": ["HSE06 single point (42 atoms, 2×2×2 k-mesh): 29 s on 16 vCPUs (Intel Xeon).", "HSE06 DFPT permittivity and Born charges with their ground state (42 atoms, 2×2×2 k-mesh, further k-points of its own for the field's response): 1.8 min on 16 vCPUs (Intel Xeon).", "Together these used 37 vCPU-minutes."]}}